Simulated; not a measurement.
{"material": "P4/mmm FeNi(101) on P6/mmm CoSn(0001)", "family": "joints between two conductors", "design": {"substrate": "CoSn", "film": "FeNi", "fit": 1}, "method": "One abrupt interface between two stoichiometric slabs in vacuum, at 0 K, with the film strained to the substrate. Indices are on the axes of each space group's standard setting. Each crystal was relaxed beforehand in r²SCAN+rVV10 in VASP. The learned potential PET-MAD ranked its faces and endings, and with D3 chose the arrangement, and but for magnetic metals and some other magnets set the film's thinning and inner displacements and each slab's far face, which DFT holds as they are. r²SCAN+rVV10 in our DFT code (PAW, 480 eV, dipole correction) relaxed up to 6 Å on each side of the interface, and the same atoms of each slab alone, for up to three pairs of endings. The values are those of the pair with the highest work of separation less the cost of its two cuts, which is the potential's less what the bare slabs gain in DFT. CoSn, which isn't taken to be a magnet, has no spin as a bare slab in those relaxations. Where that lowers it, the joined cell is also started from the lowest slab's spins, in both directions. Each cell's lowest state counts, and those single points give the energies and the levels.", "check_against_measurements": {"summary": "The works were compared with published values for 30 pairs. The 6 pairs of solid elements, whose values rest on estimated surface energies, were 0.27 J/m² off (root mean square), but the 24 of a metal on a carbide, nitride or boride, mostly measured as liquid drops and then raised by 28% (the median by which the solid metals' calculated surface energies exceed their liquids' measured surface tensions), were 1.3 J/m² too high on average, and their differences hardly beat predicting none (1.15 against 1.26 J/m²). The work functions of 41 faces, nearly all of elements, were 0.31 eV off, and 0.11 eV too low on average. Works between other compounds, and the distance, are unchecked. About a fifth of the library was added after this comparison: most of its magnets, ordered alloys and semimetals, every crystal of over 24 atoms, and those with Pr, Nd or a noble gas.", "properties": {"work of separation": {"bar": "missed, with an error in a change of 1.18 J/m², against a bar of 0.45 and 1.44 for predicting no change", "least_change_taken_as_resolved": "1.45 J/m²"}, "contact potential": {"bar": "missed, with an error in a change of 0.41 eV, against a bar of 0.30 and 0.82 for predicting no change", "least_change_taken_as_resolved": "0.45 eV"}}}, "warnings": ["r²SCAN often makes a magnetic metal's moments too large, as it may FeNi's.", "Nothing tests how far the two crystals would react in time, or whether this interface could be grown. Other faces, endings or oxygen contents can give very different values."], "caution": "Some of these results are doubtful; see the notes after them.", "substrate": {"formula": "CoSn", "space_group": "P6/mmm", "lattice_lengths_A": [5.231, 5.231, 4.174], "face": "(0001)", "cells_in_the_ending": 1, "outer_planes_before_relaxing": "Co₃Sn, Sn₂ at 2.1 Å", "on_the_relaxed_bare_face": "each element's outermost atom lies at a depth of 0.0 Å for Sn and 0.3 Å for Co", "bare_work_function_eV": 4.78}, "film": {"formula": "FeNi", "space_group": "P4/mmm", "lattice_lengths_A": [2.498, 2.498, 3.536], "face": "(101)", "cells_in_the_ending": 1, "outer_planes_before_relaxing": "FeNi, FeNi at 2.0 Å", "on_the_relaxed_bare_face": "each element's outermost atom lies at a depth of 0.0 Å for Ni and 0.0 Å for Fe", "note": "The lattice lengths are the unstrained crystal's, and the bare levels the strained film's.", "bare_work_function_eV": 4.75}, "fit": "2 cells of FeNi(101) on 1 of CoSn(0001), with [1-1-1] along [11-20], in 23.7 Å² and 42 atoms; the film is strained by +4.7% and +4.6% in the plane and −5.1% along its normal", "values": {"work_of_separation_J_per_m2": 4.2, "shortest_distance_across_A": 2.44, "contact_potential_eV": -0.03}, "standard_errors": {}, "definitions": {"work_of_separation_J_per_m2": "The energy to part the interface into two relaxed slabs, with the film still strained.", "shortest_distance_across_A": "The shortest distance between an atom of the substrate and one of the film.", "contact_potential_eV": "The film's work function less the substrate's, on the bare faces that join."}, "search": ["the learned potential PET-MAD, with D3's dispersion, relaxed 32 placings of 3 pairs of endings, and has a work of separation of 5.32 J/m² for this one", "CoSn ends, before relaxing and in one cell of its face, in Co₃Sn, Sn₂ at 2.1 Å", "FeNi ends, before relaxing and in one cell of its face, in FeNi, FeNi at 2.0 Å", "FeNi's (101) is (111) on the fcc-like axes that are often used for it", "the potential has no spin, and was given Cr in place of Fe", "in the search, magnetic FeNi kept its bulk's structure throughout"], "other_endings": [], "bonding": "shortest distance across 2.44 Å (Fe–Co, the film's atom first); contacts within 1.17 times their covalent radii and 0.7 Å of both atoms' shortest: Fe–Co 21.1 per nm² at 2.44–2.56 Å, Ni–Co 16.9 per nm² at 2.46–2.60 Å, Ni–Sn 8.4 per nm² at 2.63–2.64 Å, Fe–Sn 4.2 per nm² at 2.80 Å", "magnetism": ["bulk FeNi is ferromagnetic, with 2.9 µB on Fe and 0.7 µB on Ni and 3.5 µB for each formula unit, which came lowest from 10 collinear starts in VASP's r²SCAN before it was relaxed, by 135 meV for each magnetic atom; longer and non-collinear orders weren't tried, and the real crystal's may differ", "in our DFT code, by Hirshfeld's partition and not in VASP's spheres, its magnetic atoms nearest the interface have 3.0 µB on Fe and 0.7 µB on Ni, against 3.1 µB on Fe and 0.8 µB on Ni at the bare face; inside the slab they have 2.9 µB on Fe and 0.7 µB on Ni", "in their lowest states, the joined cell has 48.2 µB, and its parts 52.2"], "moments_of_the_structures_atoms_bohr_magnetons": [0.01, 0.0, -0.31, 0.15, 0.06, 0.01, 0.01, 0.02, 0.17, -0.26, -0.23, 0.03, -0.05, -0.04, 1.57, 1.53, 1.53, -0.06, 3.09, 0.75, 2.88, 0.75, 2.91, 0.73, 2.89, 0.73, 2.89, 0.75, 2.97, 0.68, 3.09, 0.75, 2.88, 0.75, 2.91, 0.73, 2.89, 0.73, 2.91, 0.75, 3.0, 0.68], "structure": {"cell_A": [[5.231, 0.0, 0.0], [-2.615, 4.53, 0.0], [0.0, 0.0, 35.84]], "symbols": "Sn Sn Co Co Co Sn Sn Sn Co Co Co Sn Sn Sn Co Co Co Sn Fe Ni Fe Ni Fe Ni Fe Ni Fe Ni Fe Ni Fe Ni Fe Ni Fe Ni Fe Ni Fe Ni Fe Ni", "substrate_atoms": 18, "positions_from_the_learned_potential_A": [[-0.0, 3.02, 6.86], [2.62, 1.51, 6.86], [-1.31, 2.27, 9.0], [2.61, 0.0, 9.0], [1.31, 2.26, 9.0], [2.61, 4.53, 8.96], [0.0, 3.02, 11.08], [2.62, 1.51, 11.08], [3.92, 2.26, 13.16], [2.62, 0.0, 13.16], [1.31, 2.26, 13.16], [-2.61, 4.53, 13.19], [-0.0, 3.01, 15.23], [2.61, 1.51, 15.24], [3.89, 2.24, 17.36], [-0.0, 4.51, 17.38], [1.3, 2.27, 17.38], [0.02, 0.0, 17.1], [1.23, 0.7, 28.98], [2.53, 2.97, 28.98], [2.53, 4.48, 27.04], [-0.08, 4.48, 27.04], [1.23, 3.72, 25.11], [-1.39, 3.72, 25.11], [1.23, 0.71, 23.17], [2.54, 2.97, 23.17], [2.54, 4.48, 21.24], [-0.08, 4.48, 21.24], [1.23, 3.73, 19.3], [-1.38, 3.73, 19.3], [-0.08, 2.97, 28.98], [3.84, 0.7, 28.98], [3.84, 2.21, 27.04], [1.23, 2.21, 27.04], [2.54, 1.46, 25.11], [-0.08, 1.46, 25.11], [-0.08, 2.97, 23.17], [3.85, 0.71, 23.17], [3.85, 2.22, 21.24], [1.23, 2.22, 21.24], [2.54, 1.46, 19.3], [-0.07, 1.46, 19.3]], "relaxed_positions_A": [[-0.0, 3.02, 6.86], [2.62, 1.51, 6.86], [-1.31, 2.27, 9.0], [2.61, 0.0, 9.0], [1.31, 2.26, 9.0], [2.61, 4.53, 8.96], [0.0, 3.02, 11.08], [2.62, 1.51, 11.08], [3.92, 2.27, 13.17], [2.62, 0.01, 13.16], [1.31, 2.27, 13.16], [-2.61, 4.53, 13.2], [0.0, 3.02, 15.24], [2.61, 1.51, 15.25], [3.94, 2.28, 17.47], [0.02, 4.5, 17.45], [1.29, 2.29, 17.45], [0.03, 0.02, 17.3], [1.3, 0.74, 29.28], [2.61, 3.01, 29.28], [2.61, 4.52, 27.34], [-0.01, 4.52, 27.34], [1.3, 3.76, 25.41], [-1.31, 3.76, 25.41], [1.25, 0.72, 23.42], [2.57, 2.99, 23.43], [2.58, 4.51, 21.45], [-0.04, 4.52, 21.44], [1.14, 3.68, 19.5], [-1.39, 3.7, 19.48], [-0.01, 3.01, 29.28], [3.92, 0.74, 29.28], [3.92, 2.25, 27.34], [1.3, 2.25, 27.34], [2.61, 1.5, 25.41], [-0.0, 1.5, 25.41], [-0.05, 2.99, 23.41], [3.88, 0.73, 23.43], [3.88, 2.24, 21.45], [1.28, 2.23, 21.44], [2.48, 1.43, 19.4], [-0.11, 1.49, 19.49]], "largest_force_eV_per_A": 0.038}, "spins_of_the_non_magnet": ["from parallel spins, CoSn's bare slab keeps up to 1.6 µB on Co, by Hirshfeld's partition, and 7.6 µB in all, and lies 0.72 J/m² below its state with no spin", "from that slab's spins, the joined cell gains next to nothing"], "notes_on_the_results": {"warnings": ["CoSn is taken to have no magnetic order, and its bulk was relaxed with no spin, though r²SCAN may give it a moment.", "The atoms weren't relaxed again with those spins, and only a few collinear starts were tried. r²SCAN often favours magnetism too much, and the real crystal may have none.", "These values can't be compared with those of a calculation that gives CoSn no spin.", "The comparison with measurements was made on an earlier build than these single points, and wasn't repeated on theirs."]}, "run_times": ["structure search with the learned potential PET-MAD and D3 (42 atoms): 104 s on 16 vCPUs (AMD EPYC).", "r²SCAN+rVV10 relaxation of a slab in our DFT code, 3 runs (18 to 42 atoms): 22 to 632 s each on 16 vCPUs (AMD EPYC).", "r²SCAN+rVV10 single point of a slab in our DFT code, 3 runs (18 to 42 atoms): 29 to 579 s each on 16 vCPUs (AMD EPYC, Intel Xeon).", "r²SCAN+rVV10 single point of a slab in our DFT code (18 atoms): 104 s on 8 vCPUs (Intel Xeon).", "r²SCAN+rVV10 single point of a slab, with spin, in our DFT code, 3 runs (18 to 24 atoms): 173 to 1,264 s each on 8 vCPUs (Intel Xeon).", "r²SCAN+rVV10 single point of a slab, with spin, in our DFT code, 3 runs (42 atoms): 701 to 754 s each on 16 vCPUs (Intel Xeon)."]}